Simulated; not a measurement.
{"layers_of": "CH3C", "formula": "C2H3", "series": "Only the coverage changes.", "face": "RuAl(100)", "about": "Part of a network of reactions for the thermal atomic layer deposition of RuAl on itself. The slab was cut from the crystal at rev-vdW-DF2's lattice (a = 2.993 Å), and is 8.8 Å thick, with its lowest 57% of atoms held and Al outermost. In rev-vdW-DF2 it had the lowest surface energy of 8 endings of 5 low-index faces that aren't polar, each in its smallest cell, at chemical potentials midway between those of the film's equilibria with its two neighbouring solids. In rev-vdW-DF2's tests of this slab with Cl, CO and an adatom, a finer k-mesh than the energies' moved an energy of adsorption by up to 0.02 eV (0.9%), a wider cell (where the site was the same) by 0.02 eV (0.9%), and more held layers by 0.02 eV (1.2%), where the percentages are of those energies' mean size.", "method": "Plane-wave PAW DFT in our DFT code. rev-vdW-DF2 made the structures and vibrations, from starts that learned potentials proposed, and r²SCAN+rVV10, optB88-vdW and RPBE are single points on those structures. optB88-vdW is close kin to rev-vdW-DF2, so their agreement shows little. RPBE has no dispersion, so it binds large fragments too weakly, to the slab and to each other. A star marks what is adsorbed. Energies are electronic, with no zero-point energy unless they say so. PET-MAD ran with D3 dispersion. The slab is Al48Ru36, with its lowest 48 atoms held, in a cell of 1.07 nm² by 25 Å, with a dipole correction. Its k-mesh is 2×2 shifted for structures and 3×3 for energies, which are extrapolated from a Gaussian smearing of 0.2 eV. Each energy had a search for lower electronic states. rev-vdW-DF2's also tested for a magnet, and the other methods have spin only where it found one. Each layer is the lowest that was found with every copy whole and touching the slab, and with no atom of the slab over about 1.8 Å from its site. It has to repeat with the cell, so an order that doesn't fit is missed. Copies may not come within bonding distance, of about 1.25 single bonds, except by metal, Si or B atoms, or as bare P. Nothing here tests a layer against breaking up, or against a compound of the film.", "known_errors": ["Against 9 binding energies of H, O and small molecules on Ru, Rh and Ir, derived from measurements, the mean absolute error was 0.33 eV (29% of the mean size) in rev-vdW-DF2, 0.49 (43%) in r²SCAN+rVV10, 0.33 (29%) in optB88-vdW and 0.29 (25%) in RPBE. In rev-vdW-DF2, all of them were too strong. RPBE's error is mostly that of NH₃ and two alkanes, which it binds too weakly or not at all. In rev-vdW-DF2, 7 differences between them of over 0.2 eV (0.61 on average) were 25% off, and 100% had the right sign. So rev-vdW-DF2 missed our pass mark (0.2 eV and 25%, with differences under 50% off and 85% right in sign). Trends between faces are barely tested. No measured case had a halogen, a precursor or a large ligand, or was on Mo or a compound.", "Against the 7 densest layers seen in vacuum on Ru and Rh, the mean absolute error was 0.10 of a layer (17% of the mean size) in rev-vdW-DF2, 0.14 (23%) in r²SCAN+rVV10, 0.10 (17%) in optB88-vdW and 0.08 (14%) in RPBE. Ours end where one more molecule binds by under 30 kT, partly at assumed temperatures, and Cl's and Br's were 56% and 31% too dense in rev-vdW-DF2, though slow sticking may limit the measured ones. Against 2 measured falls of binding with coverage on Ru, the mean absolute error was 0.18 eV (41% of the mean size) in rev-vdW-DF2, 0.15 (34%) in r²SCAN+rVV10, 0.18 (40%) in optB88-vdW and 0.07 (16%) in RPBE. So rev-vdW-DF2 met our pass mark (20% in the layers, and 0.2 eV and 50% in the falls). No measured case was of a large ligand, or on Mo or a compound.", "For 42 random fragments and faces, a search twice as long from another seed differed by 0.010 eV a copy on average over 216 counts (4% of their mean change with coverage), and 0.24 at worst, where no atom of the slab had moved by over 0.8 Å. Where one had, it was 0.037 eV a copy on average over 69 counts (11% of their mean change with coverage), and 0.23 at worst.", "In 54 random cases with no spin in the narrower cells, VASP's r²SCAN+rVV10 gave the changes in a copy's mean energy with coverage within 0.011 eV of this program's on average (2.4% of their mean size), and 0.05 eV at worst."], "search": "At each count the learned potential PET-MAD began 80 to 128 relaxations, of ordered and random arrangements and of changes to the lowest. Another learned potential also ranked the lowest, with short anneals. DFT relaxed up to 5 of each count, and a lower one may exist.", "reaction": "2 CH4(g) → CH3C* + 2.5 H2(g)", "how_to_read": "A further copy's energy is the mean for those added since the row before. Structures have z from the clean slab's highest atom, and leave out H. Distances between copies leave out H. Only the last listed copy vibrates, with everything else still, and it needn't be a typical one.", "clean_face_in_rev-vdW-DF2": {"sides_Å": [[10.79, 0.0], [-4.15, 9.96]], "repeats_of_its_smallest_cell": 12, "work_function_eV": 3.36, "highest_atoms_Å": "Ru 2.91 7.06 -1.26; Ru 5.40 5.40 -1.26; Ru 7.89 3.74 -1.26; Ru -1.25 6.23 -1.26; Ru 1.25 4.57 -1.26; Ru 3.74 2.91 -1.26; Ru 6.23 1.25 -1.26; Ru 4.57 9.55 -1.26; Ru -0.42 2.08 -1.26; Ru 2.08 0.42 -1.26; Ru 0.42 8.72 -1.26; Ru 7.06 7.89 -1.26; Al 2.49 9.13 0.00; Al 4.98 7.47 0.00; Al 7.47 5.81 0.00; Al -1.66 8.30 0.00; Al 0.83 6.64 0.00; Al 3.32 4.98 0.00; Al 5.81 3.32 0.00; Al 8.30 1.66 0.00; Al -0.83 4.15 0.00; Al 1.66 2.49 0.00; Al 4.15 0.83 0.00; Al 0.00 0.00 0.00"}, "layers": [{"copies": 1, "per_nm²": 0.9, "each_further_copy_eV": {"rev-vdW-DF2": 2.73, "r²SCAN+rVV10": 3.1, "optB88-vdW": 2.68, "RPBE": 3.32, "range": "0.64 eV, 22% of their mean size (0.42 eV without RPBE)", "signs": "agree"}, "in_rev-vdW-DF2": {"copies_by_their_bonds": {"C to 2 Al and 1 Ru": 1}, "bonds_to_the_slab_Å": {"C–Al": "1.96", "C–Ru": "2.51"}, "mean_bader_charge_e": -1.7, "work_function_eV": 3.53, "largest_move_of_a_slab_atom_Å": 0.18, "the_last_copy's_wavenumbers_cm-1": "115 135 254 288 334 487 963 992 1050 1358 1365 1417 2688 2699 2919", "structure_Å": "C 4.24 2.57 1.14; C 3.42 3.12 2.29"}}, {"copies": 3, "per_nm²": 2.8, "each_further_copy_eV": {"rev-vdW-DF2": 2.66, "r²SCAN+rVV10": 2.91, "optB88-vdW": 2.63, "RPBE": 3.4, "range": "0.77 eV, 27% of their mean size (0.28 eV without RPBE)", "signs": "agree"}, "mean_of_all_copies_eV": {"rev-vdW-DF2": 2.69, "r²SCAN+rVV10": 2.97, "optB88-vdW": 2.65, "RPBE": 3.38}, "in_rev-vdW-DF2": {"copies_by_their_bonds": {"C to 3 Al and 1 Ru": 1, "C to 1 Al; C to 2 Al and 2 Ru": 1, "C to 3 Al": 1}, "bonds_to_the_slab_Å": {"C–Al": "1.89 to 2.39", "C–Ru": "2.26 to 2.43"}, "to_the_nearest_other_copy_Å": "3.32 to 3.48", "mean_bader_charge_e": -1.75, "work_function_eV": 3.46, "largest_move_of_a_slab_atom_Å": 0.61, "the_last_copy_is_bonded": "C to 3 Al", "the_last_copy's_wavenumbers_cm-1": "125 173 225 238 362 454 967 1007 1011 1347 1416 1433 2864 2901 2922", "structure_Å": "C -0.73 2.39 1.02; C -0.42 1.61 2.32; C 2.81 1.78 0.64; C 3.35 1.47 2.06; C 1.58 4.99 1.13; C 1.13 4.67 2.57"}}, {"copies": 4, "per_nm²": 3.7, "each_further_copy_eV": {"rev-vdW-DF2": 2.68, "r²SCAN+rVV10": 2.84, "optB88-vdW": 2.66, "RPBE": 3.52, "range": "0.86 eV, 29% of their mean size (0.18 eV without RPBE)", "signs": "agree"}, "mean_of_all_copies_eV": {"rev-vdW-DF2": 2.68, "r²SCAN+rVV10": 2.94, "optB88-vdW": 2.65, "RPBE": 3.41}, "in_rev-vdW-DF2": {"copies_by_their_bonds": {"C to 1 Al; C to 2 Al and 2 Ru": 2, "C to 4 Al and 1 Ru": 1, "C to 3 Al": 1}, "bonds_to_the_slab_Å": {"C–Al": "1.88 to 2.54", "C–Ru": "2.23 to 2.46"}, "to_the_nearest_other_copy_Å": "3.18 to 3.34", "mean_bader_charge_e": -1.71, "work_function_eV": 3.38, "largest_move_of_a_slab_atom_Å": 0.61, "the_last_copy_is_bonded": "C to 3 Al", "the_last_copy's_wavenumbers_cm-1": "120 180 239 245 367 443 977 1008 1010 1350 1417 1437 2852 2899 2915", "structure_Å": "C 0.85 4.78 1.02; C 1.48 4.73 2.45; C 2.72 1.65 0.65; C 3.15 1.19 2.06; C 4.54 4.26 0.71; C 5.03 4.13 2.16; C -0.64 1.62 1.11; C -0.66 2.17 2.55"}}, {"copies": 5, "per_nm²": 4.7, "each_further_copy_eV": {"rev-vdW-DF2": 2.67, "r²SCAN+rVV10": 3.0, "optB88-vdW": 2.61, "RPBE": 3.41, "range": "0.80 eV, 27% of their mean size (0.39 eV without RPBE)", "signs": "agree"}, "mean_of_all_copies_eV": {"rev-vdW-DF2": 2.68, "r²SCAN+rVV10": 2.95, "optB88-vdW": 2.64, "RPBE": 3.41}, "in_rev-vdW-DF2": {"copies_by_their_bonds": {"C to 1 Al; C to 2 Al and 2 Ru": 2, "C to 3 Al and 1 Ru": 2, "C to 4 Al and 1 Ru": 1}, "bonds_to_the_slab_Å": {"C–Al": "1.89 to 2.50", "C–Ru": "2.21 to 2.54"}, "to_the_nearest_other_copy_Å": "3.15 to 3.37", "mean_bader_charge_e": -1.74, "work_function_eV": 3.47, "largest_move_of_a_slab_atom_Å": 0.59, "the_last_copy_is_bonded": "C to 3 Al and 1 Ru", "the_last_copy's_wavenumbers_cm-1": "112 144 210 311 346 371 987 988 1009 1369 1380 1445 2697 2903 2935", "structure_Å": "C 0.85 4.78 1.00; C 1.44 4.81 2.44; C 2.74 1.65 0.63; C 3.10 1.37 2.11; C 4.51 4.25 0.70; C 5.03 4.11 2.15; C -0.66 1.61 1.10; C -0.64 2.17 2.53; C 0.15 8.52 1.02; C 0.93 8.50 2.35"}}, {"copies": 6, "per_nm²": 5.6, "each_further_copy_eV": {"rev-vdW-DF2": 2.65, "r²SCAN+rVV10": 2.94, "optB88-vdW": 2.6, "RPBE": 3.36, "range": "0.76 eV, 26% of their mean size (0.34 eV without RPBE)", "signs": "agree"}, "mean_of_all_copies_eV": {"rev-vdW-DF2": 2.68, "r²SCAN+rVV10": 2.95, "optB88-vdW": 2.63, "RPBE": 3.4}, "in_rev-vdW-DF2": {"copies_by_their_bonds": {"C to 3 Al and 1 Ru": 2, "C to 1 Al; C to 2 Al and 2 Ru": 2, "C to 4 Al and 1 Ru": 1, "C to 2 Al": 1}, "bonds_to_the_slab_Å": {"C–Al": "1.91 to 2.44", "C–Ru": "2.21 to 2.47"}, "to_the_nearest_other_copy_Å": "3.18 to 4.06", "mean_bader_charge_e": -1.72, "work_function_eV": 3.43, "largest_move_of_a_slab_atom_Å": 0.63, "the_last_copy_is_bonded": "C to 2 Al", "the_last_copy's_wavenumbers_cm-1": "120 158 229 255 335 480 957 1012 1036 1343 1415 1421 2823 2853 2910", "structure_Å": "C 4.89 9.73 1.04; C 4.21 10.35 2.28; C 4.43 4.13 0.62; C 4.79 3.69 2.06; C 2.51 7.32 1.04; C 2.93 7.04 2.51; C 1.20 4.19 1.04; C 0.37 4.58 2.28; C 6.19 6.77 0.62; C 6.74 6.61 2.06; C -1.47 9.98 1.19; C -2.16 10.43 2.48"}}, {"copies": 7, "per_nm²": 6.5, "each_further_copy_eV": {"rev-vdW-DF2": 2.85, "r²SCAN+rVV10": 3.23, "optB88-vdW": 2.75, "RPBE": 3.72, "range": "0.97 eV, 31% of their mean size (0.48 eV without RPBE)", "signs": "agree"}, "mean_of_all_copies_eV": {"rev-vdW-DF2": 2.7, "r²SCAN+rVV10": 2.99, "optB88-vdW": 2.65, "RPBE": 3.45}, "in_rev-vdW-DF2": {"copies_by_their_bonds": {"C to 2 Al and 2 Ru": 2, "C to 3 Al and 1 Ru": 2, "C to 4 Al and 1 Ru": 2, "C to 2 Al and 1 Ru": 1}, "bonds_to_the_slab_Å": {"C–Al": "1.93 to 2.38", "C–Ru": "2.14 to 2.54"}, "to_the_nearest_other_copy_Å": "3.25 to 3.55", "mean_bader_charge_e": -1.71, "work_function_eV": 3.73, "largest_move_of_a_slab_atom_Å": 0.55, "the_last_copy_is_bonded": "C to 3 Al and 1 Ru", "the_last_copy's_wavenumbers_cm-1": "158 216 234 254 354 438 967 1002 1018 1351 1413 1427 2841 2914 2931", "structure_Å": "C 4.65 4.28 0.69; C 4.81 4.49 2.22; C -0.67 1.56 1.05; C -0.67 2.14 2.47; C 0.90 4.57 1.00; C 1.32 5.06 2.41; C 2.85 1.58 0.58; C 2.84 1.54 2.13; C 6.68 7.32 1.20; C 7.14 8.02 2.47; C 6.36 0.93 1.00; C 6.68 1.49 2.42; C 0.04 8.29 1.05; C 0.58 8.49 2.47"}}, {"copies": 8, "per_nm²": 7.4, "each_further_copy_eV": {"rev-vdW-DF2": 3.1, "r²SCAN+rVV10": 3.21, "optB88-vdW": 3.03, "RPBE": 4.23, "range": "1.20 eV, 35% of their mean size (0.18 eV without RPBE)", "signs": "agree"}, "mean_of_all_copies_eV": {"rev-vdW-DF2": 2.75, "r²SCAN+rVV10": 3.02, "optB88-vdW": 2.7, "RPBE": 3.55}, "in_rev-vdW-DF2": {"copies_by_their_bonds": {"C to 3 Al and 1 Ru": 2, "C to 2 Al and 1 Ru": 2, "C to 4 Al and 1 Ru": 2, "C to 1 Al; C to 2 Al and 2 Ru": 1, "C to 2 Al and 2 Ru": 1}, "bonds_to_the_slab_Å": {"C–Al": "1.88 to 2.47", "C–Ru": "2.20 to 2.52"}, "to_the_nearest_other_copy_Å": "3.24 to 3.43", "mean_bader_charge_e": -1.73, "work_function_eV": 3.63, "largest_move_of_a_slab_atom_Å": 0.57, "the_last_copy_is_bonded": "C to 4 Al and 1 Ru", "the_last_copy's_wavenumbers_cm-1": "140 183 241 331 369 426 959 974 1012 1356 1421 1440 2881 2918 2963", "structure_Å": "C 3.29 7.55 1.09; C 2.78 7.23 2.50; C 2.71 1.53 0.64; C 3.03 1.12 2.10; C -1.06 0.98 0.67; C -0.72 0.86 2.18; C 4.52 4.27 0.61; C 4.52 4.21 2.17; C 7.50 7.95 1.08; C 6.93 7.56 2.46; C 1.09 4.90 1.01; C 0.85 4.32 2.44; C 8.18 4.27 1.03; C 7.96 3.77 2.46; C 6.26 1.31 1.02; C 6.38 0.71 2.45"}}, {"copies": 9, "per_nm²": 8.4, "each_further_copy_eV": {"rev-vdW-DF2": 3.08, "r²SCAN+rVV10": 3.23, "optB88-vdW": 3.04, "RPBE": 4.15, "range": "1.11 eV, 33% of their mean size (0.19 eV without RPBE)", "signs": "agree"}, "mean_of_all_copies_eV": {"rev-vdW-DF2": 2.79, "r²SCAN+rVV10": 3.04, "optB88-vdW": 2.74, "RPBE": 3.61}, "in_rev-vdW-DF2": {"copies_by_their_bonds": {"C to 2 Al and 2 Ru": 3, "C to 4 Al and 1 Ru": 3, "C to 1 Al; C to 2 Al and 2 Ru": 1, "C to 4 Al": 1, "C to 2 Al and 1 Ru": 1}, "bonds_to_the_slab_Å": {"C–Al": "1.88 to 2.38", "C–Ru": "2.19 to 2.53"}, "to_the_nearest_other_copy_Å": "3.24 to 3.46", "mean_bader_charge_e": -1.77, "work_function_eV": 3.53, "largest_move_of_a_slab_atom_Å": 0.49, "the_last_copy_is_bonded": "C to 2 Al and 2 Ru", "the_last_copy's_wavenumbers_cm-1": "148 208 279 316 355 708 921 970 1022 1338 1420 1453 2876 2922 2952", "structure_Å": "C 4.56 3.98 0.63; C 4.66 3.90 2.18; C 6.37 6.77 0.59; C 6.88 6.58 2.04; C 8.01 3.51 1.06; C 8.35 3.32 2.57; C 2.81 6.96 1.06; C 3.20 7.22 2.55; C 4.53 9.72 0.97; C 5.18 9.81 2.39; C 0.92 4.08 1.05; C 1.21 4.48 2.50; C 5.40 0.30 0.66; C 5.62 0.39 2.19; C 1.68 0.42 1.04; C 2.00 0.79 2.52; C -0.61 7.39 0.64; C -0.63 7.43 2.20"}}], "denser_layers": "With 10 copies DFT's relaxations left no such layer: two copies came within bonding distance (3 starts). So the last row is where the search ended, and a real layer may saturate before or after it.", "whether_the_methods_agree_on_further_copies": {"margin_eV": 0.05, "on_each_member's_sign": {"agree": 8, "disagree": 0}, "on_each_pair's_order": {"agree": 15, "disagree": 6, "too_close_to_tell": 7}}, "run_times": ["a search for a fragment's layers with the learned potential PET-MAD (154 atoms): 3,492 s on 16 vCPUs (AMD EPYC).", "anneals by molecular dynamics, and relaxations with a learned potential, and not DFT, 10 runs (89 to 144 atoms): 111 to 132 s each on one shared H100.", "relaxations with a learned potential, and not DFT, 10 runs (89 to 144 atoms): 1 to 3 s each on one shared H100.", "rev-vdW-DF2 relaxation of a slab in our DFT code, 41 runs (84 to 144 atoms): 28 to 227 s each on 16 vCPUs (AMD EPYC).", "rev-vdW-DF2 single point on a slab in our DFT code, with a search for lower electronic states, 10 runs (84 to 129 atoms): 19 to 272 s each on 16 vCPUs (AMD EPYC).", "r²SCAN+rVV10 single point on a slab in our DFT code, with a search for lower electronic states, 9 runs (84 to 129 atoms): 88 to 128 s each on 16 vCPUs (AMD EPYC).", "optB88-vdW single point on a slab in our DFT code, with a search for lower electronic states, 9 runs (84 to 129 atoms): 33 to 55 s each on 16 vCPUs (AMD EPYC).", "RPBE single point on a slab in our DFT code, with a search for lower electronic states, 9 runs (84 to 129 atoms): 21 to 37 s each on 16 vCPUs (AMD EPYC).", "rev-vdW-DF2 force constants of an adsorbate by finite differences in our DFT code, 8 runs (89 to 129 atoms): 276 to 394 s each on 16 vCPUs (AMD EPYC)."]}